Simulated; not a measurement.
{"film": "amorphous In–Ga–Zn oxide (In:Ga:Zn = 2:3:1)", "defect": "one added H", "method": "Plane-wave PAW DFT in VASP 6.6.1, with the potentials In_d, Ga_d_GW, Zn, O and H, at 450 eV, in a periodic amorphous cell of about 72 metal atoms, made self-consistent at the one k-point (¼, ¼, ¼). Each run begins with a rough one in PBEsol, which in a charged cell gives a BRMIX warning, as it starts from neutral atoms. Every run is a single point at a structure that r²SCAN relaxed in our DFT code, in a cell that a learned potential had quenched. A defect's structure is a minimum from a search about one site. It needn't be the lowest there, nor its charge the stable one. The cell has one defect for about 100 O, and a uniform background cancels any charge. Its O are matched to the perfect film's by the least movement, which also names any vacant site, and a distance from the defect is from the nearest of that site and its H. r²SCAN and LAK are meta-GGAs, and HSE06 is a screened hybrid. A shift is a core electron's binding energy, as XPS sees it, less its element's mean in the perfect cell. An initial-state shift has no hole, and is that of the depth of r²SCAN's 1s level, for the metals too. A shift with the hole comes from the cost in total energy of taking an electron from one atom's O 1s, In 3d, Ga 2p or Zn 2p shell and out of the cell, while the valence electrons relax, without spin, and the atoms and the other core electrons are held. That cost less the 1s level's depth is set against its mean over eight O, or two atoms of that metal, drawn at random from the perfect cell, and the difference is added to the initial-state shift. A defect's cell is aligned with the perfect one on the levels of the half of the atoms that lie furthest from the defect. The atoms described are any hydroxyl's O, the nearest metal to any H on metal and, where electrons are trapped, the nearby metal or pair of metals whose spheres gain most s electrons in r²SCAN. Beside an H, those must also match the metals that hold the electrons in our DFT code. If that leaves no O or no metal, the most changed one is added, which is that within 4 Å whose 1s level the defect moves most, up or down. In, Ga and Zn count as bonded to O within 2.65, 2.35 and 2.5 Å, and to H within 2.45, 2.2 and 2.25, and H to O within 1.3.", "film's_making": "The film is modelled by 8 cubic, periodic and stoichiometric cells of 174 atoms, with no surface and no hydrogen of their own. A learned potential cooled each from a melt, at 10 K/ps from 1,900 to 700 K, at no pressure. r²SCAN relaxed the cells to zero pressure, though a cube keeps a shear stress of about 1 GPa, and aged them: it put a vacancy (neutral, and +2) or a proton at each O, or a hydride beside each metal atom, relaxed, undid that and relaxed again, and kept any form that was over 0.04 eV lower with no O–O or metal–metal bond. A wider search can still find lower ones. A sputtered or ALD film isn't made so, and its structure may differ.", "known_errors": "An initial-state shift can have the wrong sign beside a defect: in our first 450 or so defects, r²SCAN's hole added 0.4 to 1.0 eV at a hydroxyl, and took 0.3 to 1.0 eV from a metal with trapped electrons, 0.2 ± 0.1 from a hydride's metal and 0.1 ± 0.2 from an O beside a vacancy. Beside a charged defect that was alone, with no free carriers, the shifts would be roughly 0.2 eV higher for each positive charge and lower for each negative one, which can be 100% of them, and that isn't added. The few drawn atoms leave the zero of the shifts with a hole unsure by about 0.04 eV, or 8% of a shift of 0.5 eV. In five defects' cells, a cutoff of 600 eV or four k-points moved r²SCAN's shifts by at most 0.01 eV, or 2% of their mean size. Between gases, such shifts were within about 5% of those of PySCF with all electrons, though each metal had only two or three gases. No larger cell was tried, and no second code has repeated a film.", "lab_check": "Against hydroxyls' measured O 1s shifts in eight crystalline hydroxides and oxyhydroxides, r²SCAN's were 14% (0.16 eV) off on average, mostly too small, which passes our bar of 25%. LAK's and HSE06's were 12% off. In amorphous InGaZnO₄, ZnGa₂O₄ and ZnAl₂O₄, seven separations of O 1s from a metal's line, less the same in that metal's own oxide, were 92% (0.23 eV) off in r²SCAN, which misses that bar, though the sources themselves scatter by 0.1 to 0.3 eV. The shifts of metal–metal bonds in GaSe and InSe had the right sign and were 33% too small, but are too few for a test. No shift at a vacancy or a hydride was checked.", "series": "XPS shifts: added H atoms in amorphous In–Ga–Zn oxide (In:Ga:Zn = 2:3:1)", "cell": {"name": "cell 3, site 169", "atoms_with_no_defect": "In24 Ga36 Zn12 O102", "side_Å": 12.95, "film's_density_g/cm³": 5.81}, "charge": "+1", "hydrogen_is": "a hydroxyl", "atoms_within_4_Å_of_the_defect_or_described_below,_by_their_numbers_in_this_cell,_xyz_in_Å": "H 174: 0.00 0.00 0.00; O 152: -0.46 0.52 -0.68; O 89: 0.37 -0.52 2.11; O 96: 0.78 -1.87 -1.14; Ga 54: 0.67 2.08 -1.24; In 19: -2.48 -0.29 -0.74; In 23: 0.22 -0.58 -2.69; O 169: 1.34 2.40 0.48; In 9: 1.84 0.99 1.92; O 111: 2.89 -0.17 0.48; O 107: 1.75 0.90 -2.28; O 116: -2.69 0.72 1.19; In 22: 2.18 -2.16 0.49; O 170: -2.10 -2.40 -0.16; Ga 49: -0.45 -3.14 -0.57; O 139: -1.86 -0.70 -2.73; In 16: -1.64 -0.16 2.97; Ga 45: -1.96 2.44 1.57; O 147: -1.14 3.34 0.24; O 140: 0.59 -3.39 0.97; O 160: -0.81 1.90 2.94; O 158: -0.50 2.47 -2.67; In 3: 3.62 0.21 -1.49", "atoms": [{"line": "O 1s of atom 152", "is": "a hydroxyl's O", "neighbours_(and_how_many_O_each_metal_has)": "Ga at 2.01 Å (5 O), In at 2.18 Å (6 O), In at 2.38 Å (6 O); H at 0.972 Å", "from_the_defect_Å": 0.97, "in_the_perfect_film": "Ga at 1.83 Å (4 O), In at 2.07 Å (6 O), In at 2.21 Å (6 O)", "moved_from_there_Å": 0.14, "initial-state_shift_in_r²SCAN_eV": 0.81, "of_which_the_change_from_the_perfect_film_eV": 1.63, "shift_with_the_hole_eV": {"r²SCAN": 1.47, "LAK": 1.62, "HSE06": 1.49}}, {"line": "In 3d of atom 19", "is": "the most changed metal within 4 Å", "neighbours": "O at 2.12, 2.12, 2.18, 2.19, 2.22 and 2.23 Å; nearest metal Ga at 3.14 Å", "from_the_defect_Å": 2.6, "in_the_perfect_film": "O at 2.07, 2.14, 2.15, 2.21, 2.24 and 2.27 Å; nearest metal Ga at 3.16 Å", "moved_from_there_Å": 0.09, "initial-state_shift_in_r²SCAN_eV": 0.04, "of_which_the_change_from_the_perfect_film_eV": 0.34, "shift_with_the_hole_eV": {"r²SCAN": 0.12, "LAK": 0.12, "HSE06": 0.12}}], "other_atoms_within_4_Å": {"columns": "the atom (and its neighbours), its distance from the defect in Å, its initial-state shift in r²SCAN, and the change in that from the perfect film, in eV", "rows": ["O 89 (In2Ga) 2.21 -0.04 0.02", "O 96 (In2Ga) 2.33 -0.54 0.19", "Ga 54 (5 O, was 4 O) 2.52 0.09 0.23", "In 23 (6 O) 2.76 0.19 0.30", "O 169 (InGa2) 2.79 -0.32 -0.42", "In 9 (5 O, was 4 O) 2.84 -0.11 -0.20", "O 111 (In3Ga) 2.94 0.03 0.01", "O 107 (In2GaZn) 3.01 0.21 0.17", "O 116 (In3Ga) 3.03 0.45 0.04", "In 22 (5 O) 3.10 -0.15 0.07", "O 170 (InGa2) 3.19 0.31 0.14", "Ga 49 (4 O) 3.22 -0.24 0.08", "O 139 (In2Ga) 3.38 -0.11 0.33", "In 16 (7 O, was 6 O) 3.39 0.25 0.02", "Ga 45 (4 O) 3.50 -0.10 -0.06", "O 147 (Ga2Zn) 3.54 -0.17 -0.07", "O 140 (InGa2) 3.57 -0.04 0.09", "O 160 (InGa2) 3.59 -0.05 -0.12", "O 158 (InGaZn) 3.67 -0.06 -0.06", "In 3 (6 O) 3.92 0.32 0.06"]}, "initial-state_shifts_in_r²SCAN_of_the_cell's_101_O_other_than_a_hydroxyl's": {"mean_change_from_the_perfect_film_of_the_12_within_4_Å_eV": 0.03, "greatest_eV": {"here": 0.84, "at_the_same_sites_in_the_perfect_film": 0.82}, "number_over_+0.8_eV": {"here": 2, "at_the_same_sites_in_the_perfect_film": 3}}, "rough_addition_to_the_shifts_beside_the_defect_if_it_were_alone,_with_no_background_or_free_carriers,_as_a_point_charge_in_the_film's_calculated_static_permittivity_eV": 0.2, "mean_seconds_for_one_hole_on_16_vCPUs,_with_the_last_two_starting_from_r²SCAN's_orbitals": {"the start in PBEsol": 273, "r²SCAN": 478, "LAK": 564, "HSE06": 2960}, "run_times": ["r²SCAN ground state, with core levels and field gradients, in VASP, 2 runs (174 to 175 atoms): 639 to 784 s each on 16 vCPUs (AMD EPYC, Intel Xeon).", "single points with a core hole in r²SCAN, then LAK, then HSE06, in VASP, 2 runs (175 atoms): 3,966 to 4,587 s each on 16 vCPUs (AMD EPYC).", "LAK ground state, with core levels and field gradients, in VASP (175 atoms): 790 s on 16 vCPUs (AMD EPYC).", "HSE06 ground state, with core levels and field gradients, in VASP (175 atoms): 3,628 s on 16 vCPUs (AMD EPYC)."]}